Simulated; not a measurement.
{"formula": "HgMnAl4Se8", "space_group": "P-4", "property": "band gap", "method": {"name": "HSE06, without phonons or spin–orbit coupling, but for the values that name the coupling", "program": "dft", "known_error": "In our tests on eight chalcogenides of divalent manganese, HSE06 missed the measured gap by 0.3 eV on average, and was about 1 eV too narrow in the one oxide."}, "notes": ["Whether the gap is direct is judged in the zone of the magnetic cell, which is twice as large as the crystal's primitive cell and folds its bands.", "Excitations within a partly filled d shell can absorb light far below this gap.", "That is with the moments along c, and is only an estimate, since a magnet's band edges may be other states in the two methods.", "The remaining notes are on the crystal's structure and ground state.", "r²SCAN+rVV10 can choose the wrong magnetic order, or give one to a crystal that really has none."], "structure": {"cell": {"a": 5.721, "c": 10.741}, "sites": [["Hg", "1a", 0, 0, 0], ["Mn", "1d", 0.5, 0.5, 0.5], ["Al", "1b", 0, 0, 0.5], ["Al", "1c", 0.5, 0.5, 0], ["Al", "2g", 0, 0.5, 0.2516], ["Se", "4h", 0.2357, 0.2411, 0.6322], ["Se", "4h", 0.2632, 0.7241, 0.8597]], "relaxed_in": "r²SCAN+rVV10", "starting_structure": "a calculated one, made by putting other elements into a structure from the Materials Project or the Crystallography Open Database and relaxing it with the learned potential PET-OMat"}, "values": {"band_gap_eV": 2.66, "gap_type": "indirect", "least_direct_gap_eV": 2.71, "band_gap_with_spin_orbit_eV": 2.64}, "ground_state": {"method": "r²SCAN+rVV10", "program": "dft", "energy_above_hull_meV_per_atom": 1, "band_gap_eV": 2.02, "band_gap_with_spin_orbit_eV": 2.0, "magnetic_order": "antiferromagnetic"}, "notes_on_the_results": {"notes": ["The gap with spin–orbit coupling is HSE06's, less the 0.02 eV that the coupling takes from the gap in r²SCAN+rVV10 on this structure."]}, "run_times": {"this_property": ["HSE06 single point with band energies (28 atoms, 12 k-points, bands at 6 k-points, spin-polarised): 90 s on 32 vCPUs (Intel Xeon)."]}}